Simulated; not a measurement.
{"film": "amorphous InGaZnO₄ of low density (5.24 g/cm³)", "defect": "an oxygen vacancy", "method": "Plane-wave PAW DFT in VASP 6.6.1, with the potentials In_d, Ga_d_GW, Zn, O and H, at 450 eV, in a periodic amorphous cell of about 72 metal atoms, made self-consistent at the one k-point (¼, ¼, ¼). Each run begins with a rough one in PBEsol, which in a charged cell gives a BRMIX warning, as it starts from neutral atoms. Every run is a single point at a structure that r²SCAN relaxed in our DFT code, in a cell that a learned potential had quenched. A defect's structure is a minimum from a search about one site. It needn't be the lowest there, nor its charge the stable one. The cell has one defect for about 100 O, and a uniform background cancels any charge. Its O are matched to the perfect film's by the least movement, which also names any vacant site, and a distance from the defect is from the nearest of that site and its H. r²SCAN and LAK are meta-GGAs, and HSE06 is a screened hybrid. A shift is a core electron's binding energy, as XPS sees it, less its element's mean in the perfect cell. An initial-state shift has no hole, and is that of the depth of r²SCAN's 1s level, for the metals too. A shift with the hole comes from the cost in total energy of taking an electron from one atom's O 1s, In 3d, Ga 2p or Zn 2p shell and out of the cell, while the valence electrons relax, without spin, and the atoms and the other core electrons are held. That cost less the 1s level's depth is set against its mean over eight O, or two atoms of that metal, drawn at random from the perfect cell, and the difference is added to the initial-state shift. A defect's cell is aligned with the perfect one on the levels of the half of the atoms that lie furthest from the defect. The atoms described are any hydroxyl's O, the nearest metal to any H on metal and, where electrons are trapped, the nearby metal or pair of metals whose spheres gain most s electrons in r²SCAN. Beside an H, those must also match the metals that hold the electrons in our DFT code. If that leaves no O or no metal, the most changed one is added, which is that within 4 Å whose 1s level the defect moves most, up or down. In, Ga and Zn count as bonded to O within 2.65, 2.35 and 2.5 Å, and to H within 2.45, 2.2 and 2.25, and H to O within 1.3.", "film's_making": "The film is modelled by 8 cubic, periodic and stoichiometric cells of 168 atoms, with no surface and no hydrogen of their own. A learned potential cooled each from a melt, at 10 K/ps from 1,900 to 700 K, in a swollen box that it then released, which left it less dense, with wider voids. r²SCAN relaxed the cells to zero pressure, though a cube keeps a shear stress of about 1 GPa, and aged them: it put a vacancy (neutral, and +2) or a proton at each O, or a hydride beside each metal atom, relaxed, undid that and relaxed again, and kept any form that was over 0.04 eV lower with no O–O or metal–metal bond. A wider search can still find lower ones. A sputtered or ALD film isn't made so, and its structure may differ.", "known_errors": "An initial-state shift can have the wrong sign beside a defect: in our first 450 or so defects, r²SCAN's hole added 0.4 to 1.0 eV at a hydroxyl, and took 0.3 to 1.0 eV from a metal with trapped electrons, 0.2 ± 0.1 from a hydride's metal and 0.1 ± 0.2 from an O beside a vacancy. Beside a charged defect that was alone, with no free carriers, the shifts would be roughly 0.2 eV higher for each positive charge and lower for each negative one, which can be 100% of them, and that isn't added. The few drawn atoms leave the zero of the shifts with a hole unsure by about 0.04 eV, or 8% of a shift of 0.5 eV. In five defects' cells, a cutoff of 600 eV or four k-points moved r²SCAN's shifts by at most 0.01 eV, or 2% of their mean size. Between gases, such shifts were within about 5% of those of PySCF with all electrons, though each metal had only two or three gases. No larger cell was tried, and no second code has repeated a film.", "lab_check": "Against hydroxyls' measured O 1s shifts in eight crystalline hydroxides and oxyhydroxides, r²SCAN's were 14% (0.16 eV) off on average, mostly too small, which passes our bar of 25%. LAK's and HSE06's were 12% off. In amorphous InGaZnO₄, ZnGa₂O₄ and ZnAl₂O₄, seven separations of O 1s from a metal's line, less the same in that metal's own oxide, were 92% (0.23 eV) off in r²SCAN, which misses that bar, though the sources themselves scatter by 0.1 to 0.3 eV. The shifts of metal–metal bonds in GaSe and InSe had the right sign and were 33% too small, but are too few for a test. No shift at a vacancy or a hydride was checked.", "series": "XPS shifts: oxygen vacancies in amorphous InGaZnO₄ of low density (5.24 g/cm³)", "cell": {"name": "cell 4, site 95", "atoms_with_no_defect": "In24 Ga24 Zn24 O96", "side_Å": 13.5, "film's_density_g/cm³": 5.24}, "charge": "0", "metals_about_the_vacant_site_in_the_perfect_film": "InGaZn", "atoms_within_4_Å_of_the_defect_or_described_below,_by_their_numbers_in_this_cell,_xyz_in_Å": "the vacant site: 0.00 0.00 0.00; Zn 67: -0.99 -0.90 -1.00; In 8: 1.31 -1.06 0.20; O 163: 1.98 1.27 0.47; O 87: -1.38 0.73 -1.94; O 112: 1.02 -1.13 2.31; Ga 29: 0.77 2.47 1.14; O 91: -0.11 1.68 2.54; In 23: 0.02 2.27 -2.05; O 108: -0.25 3.16 -0.19; Ga 45: -0.10 -0.08 3.27; O 125: -2.32 -2.32 -0.72; O 161: 3.29 -1.18 -0.75; O 117: 1.71 1.39 -2.90; O 104: -3.54 -0.28 1.11; O 77: 2.01 -3.19 0.71; In 10: 3.06 -0.05 -2.48", "atoms": [{"line": "O 1s of atom 104", "is": "the most changed O within 4 Å", "neighbours_(and_how_many_O_each_metal_has)": "Zn at 1.94 Å (4 O), Zn at 1.96 Å (4 O), In at 2.00 Å (4 O)", "from_the_defect_Å": 3.72, "in_the_perfect_film": "In at 2.05 Å (5 O), Zn at 2.06 Å (4 O), Zn at 2.06 Å (4 O), Zn at 2.09 Å (4 O)", "moved_from_there_Å": 0.31, "initial-state_shift_in_r²SCAN_eV": -0.55, "of_which_the_change_from_the_perfect_film_eV": -0.78, "shift_with_the_hole_eV": {"r²SCAN": -0.7, "LAK": -0.73, "HSE06": -0.74}}, {"line": "In 3d of atom 8", "is": "a metal with a share of the trapped electrons", "neighbours": "O at 2.12, 2.20, 2.30 and 2.44 Å; nearest metal Zn at 2.60 Å", "from_the_defect_Å": 1.69, "in_the_perfect_film": "O at 2.08, 2.10, 2.11, 2.20 and 2.21 Å; nearest metal Ga at 2.90 Å", "moved_from_there_Å": 0.63, "s_electrons_gained_in_r²SCAN": 0.16, "initial-state_shift_in_r²SCAN_eV": 0.06, "of_which_the_change_from_the_perfect_film_eV": -0.02, "shift_with_the_hole_eV": {"r²SCAN": -0.37, "LAK": -0.34, "HSE06": -0.42}}, {"line": "Zn 2p of atom 67", "is": "a metal with a share of the trapped electrons", "neighbours": "O at 1.93 and 1.96 Å; nearest metal In at 2.60 Å", "from_the_defect_Å": 1.67, "in_the_perfect_film": "O at 1.91, 1.96, 1.99 and 2.09 Å; nearest metal Zn at 2.90 Å", "moved_from_there_Å": 1.07, "s_electrons_gained_in_r²SCAN": 0.1, "initial-state_shift_in_r²SCAN_eV": 0.75, "of_which_the_change_from_the_perfect_film_eV": 0.98, "shift_with_the_hole_eV": {"r²SCAN": 0.2, "LAK": 0.19, "HSE06": 0.18}}], "other_atoms_within_4_Å": {"columns": "the atom (and its neighbours), its distance from the defect in Å, its initial-state shift in r²SCAN, and the change in that from the perfect film, in eV", "rows": ["O 163 (InGaZn) 2.40 0.24 0.55", "O 87 (InGaZn) 2.49 -0.30 0.16", "O 112 (In2Ga) 2.76 -0.32 -0.11", "Ga 29 (4 O) 2.82 0.52 0.54", "O 91 (Ga2Zn) 3.05 0.60 0.19", "In 23 (5 O) 3.06 0.01 0.06", "O 108 (In2Ga) 3.17 0.47 0.11", "Ga 45 (4 O) 3.27 0.02 0.07", "O 125 (GaZn3) 3.36 0.01 0.01", "O 161 (In2Zn2) 3.57 0.19 -0.30", "O 117 (In2Zn) 3.65 0.20 0.01", "O 77 (In3Zn) 3.84 -0.19 -0.18", "In 10 (4 O) 3.94 0.40 -0.05"]}, "initial-state_shifts_in_r²SCAN_of_the_cell's_95_O": {"mean_change_from_the_perfect_film_of_the_10_within_4_Å_eV": -0.03, "greatest_eV": {"here": 1.27, "at_the_same_sites_in_the_perfect_film": 0.77}, "number_over_+0.8_eV": {"here": 2, "at_the_same_sites_in_the_perfect_film": 0}}, "mean_seconds_for_one_hole_on_16_vCPUs,_with_the_last_two_starting_from_r²SCAN's_orbitals": {"the start in PBEsol": 304, "r²SCAN": 523, "LAK": 644, "HSE06": 3040}, "run_times": ["r²SCAN ground state, with core levels and field gradients, in VASP, 2 runs (167 to 168 atoms): 633 to 655 s each on 16 vCPUs (AMD EPYC, Intel Xeon).", "single points with a core hole in r²SCAN, then LAK, then HSE06, in VASP, 3 runs (167 atoms): 3,106 to 6,182 s each on 16 vCPUs (AMD EPYC, Intel Xeon).", "LAK ground state, with core levels and field gradients, in VASP (167 atoms): 693 s on 16 vCPUs (AMD EPYC).", "HSE06 ground state, with core levels and field gradients, in VASP (167 atoms): 2,373 s on 16 vCPUs (AMD EPYC)."]}